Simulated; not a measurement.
{"property": "XPS core-level shifts at a defect", "host": "4H-SiC", "formula": "SiC", "space_group": "P6_3mc", "defect": "O on a site of C", "symbol": "O_C(+2)", "charge": 2, "series": ["Core-level shifts of the host's atoms around a guest on a site of C in 4H-SiC"], "method": "Every value is calculated by DFT, and not measured, in the plane-wave PAW program VASP 6.6.1. The cell has 160 sites, on a lattice from r²SCAN in our DFT code, with one mean-value k-point, a cutoff of 410 eV and the PAW files C, O and Si_GW. The start is the lowest state of this charge in an earlier search of many sites, shapes and spins, in r²SCAN and HSE06. Its relaxation is in the meta-GGA r²SCAN, as a closed shell. That state's bonds, charges and core levels are used to choose at most three atoms, within 5.5 Å of the defect. On that structure, r²SCAN, the screened hybrid HSE06 and the GGA PBEsol give each one's binding energy as the difference of two total energies (ΔSCF), without and with a whole core hole. Its electron leaves the cell, the valence electrons relax, and the atoms and the other core electrons are held. The hole has no spin, and there is no spin–orbit coupling. Such an energy holds a constant of the PAW file, so only its shift is given, from a reference in the same supercell. Our own code aligns each cell with the perfect one by its far atoms' core levels, and takes out the potential of a charged defect's images, as Kumagai and Oba's point charges (Phys. Rev. B 89, 195205) in the crystal's calculated static permittivity. Bader charges are from critic2, with the smooth valence density summed in the whole density's basins, so they can differ from all-electron ones. The warm-ups start from neutral atoms' density, which in a charged cell draws a harmless warning from VASP's mixer (BRMIX).", "definitions": "A positive shift is to a higher binding energy. It's that between two peaks of one sample, with one Fermi level, in the limit of few defects. A defect that moves the Fermi level also moves all the peaks together, which isn't counted. A charged defect's own potential is counted, with no screening by free carriers or by a nearby defect of the other sign. The initial-state part is from the Kohn–Sham core level in the ground state, and the screening part is the rest, which is negative where the electrons screen the hole better than at the reference. The final state is the one that an SCF with a closed shell reached, and there are no satellites, widths or intensities. Few atoms lie beside a dilute defect, so a shift doesn't show that its peak could be seen. A small v is a vacancy.", "lab_check": "This method missed its lab check, whose mark was a mean miss of 25%. On 36 shifts of a host's atom with one or two known bonds changed, r²SCAN's mean miss was 0.63 eV, or 56% of the measured shifts' mean size (59% in HSE06 and 52% in PBEsol). Of the 34 that were measured at 0.3 eV or more, it gave 33 the right sign and 1 almost no shift, but it gave the smaller shift of Si–H in silicon the wrong sign. All are lines of O, C, Si, Ge or As, so no metal's line was checked, and none was measured at a lone defect in a bulk crystal. They are of the same bond at a surface, at an interface or in a film, where its strain, screening and charge differ. Our shift was too large in 13 of the 14 where our defect was charged (mostly O–H), and too small in 15 of the 22 where it was neutral. On 6 shifts between two forms of a guest, mostly in heavily doped or implanted samples, r²SCAN's mean miss was 2.55 eV (89%), with every sign right. Most of that miss is from two shifts in SiO₂ between forms of opposite charge, which it made about 2.5 times too large.", "known_error": "In our tests in r²SCAN, a cell about twice as large moved 35 shifts at 16 charged defects by a mean 0.02 eV (1.5% of their mean size) and at most 0.08, and 12 shifts at 6 neutral ones by a mean 0.04 eV (6%) and at most 0.15, at a deep defect in silicon. A cutoff of 600 eV with harder PAW files for the light elements moved 20 shifts by a mean 0.01 eV (0.7%). Like atoms' core levels in the perfect cells differ by up to 0.04 eV, and mostly by under 0.01, so a shift of under 0.1 eV means little. Searching 61 defects again, with three times the random moves, found a lower state at 7 of their 183 stable charges (4%).", "notes": ["O's own line isn't given, as this defect is the reference for O's other forms in this crystal.", "In our tests on a few gas molecules, the frozen core of this PAW file for Si made Si 2p shifts about 10% larger than all-electron ΔSCF's in PySCF with bonds to F or Cl, and about 20% with bonds to O."], "lines": [{"line": "Si 2p", "atom": "Si2", "which": "the Si whose bonds the defect changes most, or one of several such, which is on or near a site of its own, 2.0 Å from the nearest part of the defect", "neighbours_in_r²SCAN": "3 C at 1.84 Å and 1 O at 2.00 Å", "Bader_charge_in_r²SCAN_e": 2.75, "against": "the line of Si on the same kind of site in the perfect crystal", "shift_eV": {"r²SCAN": 1.84, "HSE06": 1.91, "PBEsol": 1.74}, "shift_from_the_mean_line_of_all_its_sites_eV": {"r²SCAN": 1.82, "HSE06": 1.89, "PBEsol": 1.72}, "agreement_between_methods": "The three methods agree on the sign. They span 0.17 eV, or 9% of their mean size.", "parts_in_r²SCAN_eV": {"initial_state": 1.8, "screening": 0.04}, "alignment_and_images_included_in_r²SCAN_eV": 0.65, "reference_sites_in_r²SCAN": [{"is_this_atom's": true, "share": 0.5, "neighbours": "4 C at 1.88 to 1.89 Å", "Bader_charge_e": 2.74, "shift_from_the_mean_eV": -0.02}, {"share": 0.5, "neighbours": "4 C at 1.89 to 1.90 Å", "Bader_charge_e": 2.73, "shift_from_the_mean_eV": 0.02}]}, {"line": "C 1s", "atom": "C15", "which": "of the C at and around the defect, the one with the largest initial-state shift, which is on or near a site of its own, 3.1 Å from the nearest part of the defect", "neighbours_in_r²SCAN": "4 Si at 1.84 to 1.93 Å", "Bader_charge_in_r²SCAN_e": -2.73, "against": "the line of C on the same kind of site in the perfect crystal", "shift_eV": {"r²SCAN": 0.98, "HSE06": 0.99, "PBEsol": 0.95}, "shift_from_the_mean_line_of_all_its_sites_eV": {"r²SCAN": 1.01, "HSE06": 1.02, "PBEsol": 0.98}, "agreement_between_methods": "The three methods agree on the sign. They span 0.04 eV, or 4% of their mean size.", "parts_in_r²SCAN_eV": {"initial_state": 0.98, "screening": 0.0}, "alignment_and_images_included_in_r²SCAN_eV": 0.64, "reference_sites_in_r²SCAN": [{"share": 0.5, "neighbours": "4 Si at 1.88 to 1.90 Å", "Bader_charge_e": -2.73, "shift_from_the_mean_eV": -0.03}, {"is_this_atom's": true, "share": 0.5, "neighbours": "4 Si at 1.89 Å", "Bader_charge_e": -2.73, "shift_from_the_mean_eV": 0.03}]}], "structure_in_r²SCAN": {"shape": "One O lies on a 4-fold site of C, with 4 Si at 2.00 to 2.02 Å. The site of C that holds O is of kind 1 of 2, which has 4 Si at 1.88 to 1.90 Å in the perfect crystal.", "largest_force_eV_per_Å": 0.02, "triplet_above_the_closed_shell_at_this_structure_and_k_point_eV": 2.62, "nearest_and_most_shifted_atoms": {"columns": "atom, x, y and z (Å from the defect's middle), Bader charge (e), and initial-state shift (eV; C 1s and Si 2p) from its own site in the perfect crystal, or for one of the defect's own atoms from its reference", "rows": ["O1 0.000 0.000 0.000 -1.66 –", "Si2 -1.634 0.943 0.661 +2.75 +1.80", "Si3 1.635 0.943 0.661 +2.75 +1.79", "Si4 0.000 -1.891 0.661 +2.75 +1.80", "Si5 0.000 -0.001 -2.020 +2.74 +1.77", "C6 -1.522 0.878 2.498 -2.73 +0.97", "C7 1.524 0.877 2.499 -2.73 +0.96", "C8 1.521 2.651 -0.004 -2.72 +0.97", "C9 3.057 -0.010 -0.004 -2.72 +0.97", "C10 0.001 -1.761 2.499 -2.73 +0.97", "C11 -3.059 -0.009 -0.004 -2.72 +0.97", "C12 -1.537 -2.646 -0.004 -2.72 +0.97", "C13 -1.523 2.654 -0.004 -2.72 +0.98", "C14 1.537 -2.647 -0.004 -2.72 +0.98", "C15 -1.534 0.886 -2.501 -2.73 +0.98", "C16 1.536 0.885 -2.503 -2.73 +0.97", "C17 0.001 -1.775 -2.502 -2.73 +0.98"]}, "primitive_cell_Å": ["3.0779 0.0000 0.0000", "-1.5390 2.6655 0.0000", "0.0000 0.0000 10.0772"], "supercell_matrix": [[0, 4, 0], [2, -1, -1], [-5, -2, 0]], "nearest_image_Å": 12.3}, "run_times": ["r²SCAN relaxation in VASP, with core levels and a triplet's single point (160 atoms): 726 s on 16 vCPUs (Intel Xeon).", "r²SCAN relaxation of the perfect cell in VASP, with core levels and Bader charges (160 atoms): 369 s on 16 vCPUs (AMD EPYC).", "r²SCAN single point in VASP, and its Bader charges in critic2, 2 runs (160 atoms): 228 to 310 s each on 16 vCPUs (AMD EPYC).", "r²SCAN single points without a core hole and with each, in VASP, from a semilocal warm-up, 3 runs (160 atoms): 379 to 752 s each on 16 vCPUs (AMD EPYC).", "HSE06 single point without a core hole, in VASP, from a semilocal warm-up, 2 runs (160 atoms): 651 to 713 s each on 16 vCPUs (AMD EPYC).", "HSE06 single point with a core hole, in VASP, from a semilocal warm-up, 6 runs (160 atoms): 397 to 755 s each on 16 vCPUs (AMD EPYC).", "PBEsol single points without a core hole and with each, in VASP, from a semilocal warm-up, 3 runs (160 atoms): 191 to 470 s each on 16 vCPUs (AMD EPYC).", "PBEsol single point without a core hole, in VASP, from a semilocal warm-up (160 atoms): 72 s on 16 vCPUs (AMD EPYC)."]}